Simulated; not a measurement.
{"material": "amorphous SiO₂/largely crystalline HfO₂ with an oxide layer of 75% B and 25% Ga", "family": "dipole layers between amorphous silica and largely crystalline hafnia", "design": {"dopant": "B", "codopant": "Ga", "share": 25}, "added_cations_1e14_per_cm2": {"B": 5.44, "Ga": 1.81}, "method": "Learned potentials made this structure. NEP89 quenched the two films, and PET-MAD relaxed them, and then, with every mass set to 25 u, melted the middle of the stack at 5000 K, held it at 3200 K for 4.5 ps, cooled it to 1400 K in 9 ps and then to 100 K, and relaxed it. r²SCAN at 500 eV (PAW, Γ point, dipole correction) then relaxed it for up to 12 steps, towards 0.12 eV/Å. Atoms tagged 0 stayed where the potentials put them, and those tagged 2 moved as one body. The undoped stacks' and crystalline oxides' values were calculated beforehand in the DFT code, with the same PAW files. A threshold shift is the vacuum step of a blank, which is the same stack with a layer of HfO₂, less this stack's.", "check_against_measurements": "This method missed its check: for six elements, differences between mean shifts were 0.32 V off, where 0.25 was allowed and predicting no change gives 0.44. That supports a large change's direction, and not its size. The other quantities are unchecked. No measured shift was compared for B. No measured shift was compared for Ga.", "limits": "There is no silicon channel, gate metal or fixed charge, and the layer was put at the interface by hand. The potentials have no explicit long-range electrostatics. PET-MAD's energies favour large dipoles more than r²SCAN's do, so it probably exaggerates differences between layers. The slab's free faces can set its gap. The melt's height is fixed by an assumed volume for each oxide, which the added thickness mostly repeats.", "note": "This is one small glass. Its step scatters from glass to glass by 0.6 to 1.2 V, depending on the layer, so only the mean of many is a prediction. A state's shares are as the DFT code divides it among the atoms, and another division would give other shares.", "zero_of_the_shifts": "The blank only adds HfO₂ to HfO₂, which should shift nothing, yet its vacuum step lies 0.26 ± 0.05 V from that of the stack with no layer, for an unknown cause. So the zero of these shifts is unsure by about that much, and those from the blank were mostly more negative than the measured ones.", "threshold_shift_of_all_cells_V": {"mean": 0.026, "standard_error": 0.08, "cells": 128, "mean_from_the_stack_with_no_layer": 0.29}, "r2SCAN": {"vacuum_step_hafnia_less_silica_eV": -1.162, "slab_gap_eV": 4.343, "highest_filled_state_shares": {"Si": 0.0, "O": 0.96, "Hf": 0.04, "Ga": 0.0, "B": 0.0}, "lowest_empty_state_shares": {"Si": 0.0, "O": 0.38, "Hf": 0.61, "Ga": 0.01, "B": 0.01}, "threshold_shift_V": -0.443, "largest_force_left_eV_per_angstrom": 0.079, "dopants": {"B": {"effective_coordination_number": 2.99, "oxygen_bond_angstrom": 1.377, "share_of_its_oxygens_on_Si": 0.33, "share_of_its_oxygens_on_Hf": 0.67}, "Ga": {"effective_coordination_number": 4.22, "oxygen_bond_angstrom": 1.891, "share_of_its_oxygens_on_Si": 0.25, "share_of_its_oxygens_on_Hf": 0.75}}, "Si_O_Si_bridges": 42, "oxygens_on_one_Si": 12, "O_O_bonds": 0}, "structure_from_the_learned_potentials": {"cell_angstrom": [10.5, 10.5, 29.0], "elements": "Si Si O O Si O O Si O Si Si Si O O O O Si Si O O O O Si O O O O O Si O Si O O O O O Si O Si O Si O O O O O O O O O Si O Si Si Si Si O Si O O O O O Si Si O O O O O O Si O Hf O Hf O O O O O O O O O Hf O Hf Hf O O O O O O Hf Hf O Hf Hf O O O O O O Hf Hf O Hf Hf Hf O O Hf O Hf O O Hf O Hf O O Hf Hf O Hf O O O O O O Hf O O O O Hf O Hf O O Ga O O Ga B O B O O O O B O O B O B B O O", "tags": "01100001000110100010110101011010010101101011100000010111000111101101010122212111112121121221121211112112222111212221222222221211222111221122111111111111111111111111", "positions_angstrom": [[4.136, 7.156, 6.479], [7.07, 9.565, 11.595], [10.046, 6.531, 16.031], [8.192, 3.64, 8.797], [0.783, 10.255, 6.131], [3.46, 0.611, 9.163], [5.888, 6.121, 8.697], [4.32, 6.338, 11.858], [10.328, 5.417, 8.076], [1.398, 2.364, 6.624], [1.23, 7.497, 6.05], [6.449, 5.656, 13.963], [8.696, 9.84, 11.3], [1.045, 3.868, 6.2], [2.623, 2.9, 10.201], [9.166, 0.664, 8.996], [3.33, 0.616, 7.555], [4.938, 7.411, 9.094], [5.583, 6.482, 12.868], [4.761, 0.127, 7.016], [5.446, 1.258, 13.157], [6.592, 4.18, 13.335], [5.347, 4.935, 7.675], [3.445, 0.843, 11.635], [4.253, 4.158, 8.584], [6.699, 9.489, 13.169], [7.31, 9.97, 7.232], [0.939, 6.308, 10.255], [8.861, 8.299, 10.732], [4.71, 5.647, 6.36], [8.714, 3.704, 10.311], [0.608, 2.029, 8.005], [0.932, 1.259, 5.495], [1.064, 0.733, 10.272], [3.703, 7.352, 8.038], [4.168, 4.884, 11.174], [5.804, 9.42, 7.3], [5.156, 2.564, 10.663], [8.69, 2.866, 15.326], [8.168, 1.87, 6.85], [10.451, 1.55, 9.415], [9.794, 10.191, 6.727], [4.42, 9.147, 17.847], [6.044, 0.114, 10.913], [2.975, 6.55, 12.758], [0.265, 6.257, 5.606], [1.03, 7.616, 7.679], [5.348, 8.243, 6.232], [2.071, 10.156, 7.149], [5.714, 8.797, 8.804], [7.937, 3.423, 7.224], [10.048, 2.795, 10.348], [8.584, 0.428, 7.474], [2.584, 1.268, 10.351], [4.064, 3.666, 10.133], [10.284, 5.954, 11.37], [6.418, 3.913, 7.047], [10.377, 4.962, 6.513], [2.784, 7.264, 5.622], [4.422, 7.388, 10.629], [9.699, 7.451, 11.873], [7.722, 3.233, 11.489], [0.046, 10.458, 15.523], [0.256, 6.779, 8.844], [5.042, 1.228, 11.581], [7.238, 8.06, 10.896], [2.973, 2.084, 6.926], [9.544, 7.825, 9.336], [0.846, 8.879, 5.28], [9.071, 5.258, 10.576], [8.918, 4.305, 6.269], [5.432, 10.265, 13.886], [3.594, 0.31, 23.656], [10.214, 7.307, 22.193], [6.08, 2.058, 21.893], [8.135, 6.004, 16.603], [6.078, 5.557, 21.9], [4.512, 7.407, 19.817], [7.358, 1.948, 18.835], [2.622, 0.84, 18.409], [2.444, 3.771, 19.468], [10.289, 7.233, 20.108], [0.829, 9.056, 21.9], [5.192, 1.569, 17.864], [0.826, 5.558, 21.906], [10.036, 6.845, 14.085], [9.922, 0.35, 20.091], [2.301, 2.058, 23.285], [1.201, 10.219, 17.36], [8.842, 3.806, 23.661], [8.803, 2.063, 21.697], [8.957, 5.726, 18.329], [2.814, 0.022, 15.939], [3.556, 2.065, 21.701], [0.761, 4.493, 17.354], [10.214, 3.808, 22.19], [9.205, 2.076, 19.476], [9.607, 9.69, 17.707], [8.316, 9.984, 16.177], [3.706, 2.165, 19.531], [6.079, 9.057, 21.897], [5.767, 10.375, 15.464], [4.902, 3.836, 19.969], [3.554, 9.056, 21.704], [3.592, 3.807, 23.659], [8.8, 5.557, 21.704], [2.3, 5.556, 23.289], [3.34, 9.233, 19.598], [6.873, 10.35, 17.806], [6.215, 8.207, 18.19], [2.3, 9.056, 23.288], [9.437, 8.922, 19.592], [8.843, 0.31, 23.651], [8.841, 7.308, 23.663], [7.549, 9.056, 23.285], [1.605, 8.341, 16.697], [10.217, 0.308, 22.184], [6.401, 3.806, 23.711], [3.551, 5.557, 21.703], [7.551, 2.058, 23.281], [3.591, 7.307, 23.658], [4.967, 0.308, 22.186], [6.404, 0.31, 23.711], [1.151, 3.806, 23.717], [0.15, 5.414, 19.224], [7.549, 5.556, 23.288], [5.546, 5.59, 15.354], [1.841, 6.412, 16.614], [1.154, 0.309, 23.711], [1.151, 7.31, 23.72], [6.401, 7.308, 23.713], [10.408, 2.258, 17.853], [4.52, 0.297, 20.14], [7.473, 8.082, 16.615], [4.963, 3.807, 22.185], [8.803, 9.054, 21.703], [10.281, 3.127, 15.655], [1.412, 9.223, 19.148], [0.829, 2.059, 21.897], [4.964, 7.305, 22.187], [3.295, 7.262, 15.072], [3.651, 5.38, 19.455], [7.586, 8.31, 19.501], [10.057, 3.751, 20.112], [2.731, 9.08, 14.761], [10.483, 5.324, 12.796], [0.97, 8.716, 14.045], [4.46, 0.2, 16.779], [10.454, 9.426, 14.661], [3.862, 5.562, 17.174], [0.18, 3.3, 16.955], [8.17, 1.416, 15.817], [1.94, 6.331, 18.716], [4.064, 9.486, 13.6], [6.093, 6.176, 17.574], [7.632, 3.429, 12.85], [7.94, 6.274, 14.327], [9.202, 8.844, 14.54], [5.132, 5.758, 16.658], [7.928, 4.088, 16.079], [2.646, 6.554, 14.071], [6.498, 1.136, 18.177], [1.509, 5.974, 14.582], [8.548, 2.898, 13.693]]}, "structure_after_r2SCAN": {"cell_angstrom": [10.5, 10.5, 29.0], "elements": "Si Si O O Si O O Si O Si Si Si O O O O Si Si O O O O Si O O O O O Si O Si O O O O O Si O Si O Si O O O O O O O O O Si O Si Si Si Si O Si O O O O O Si Si O O O O O O Si O Hf O Hf O O O O O O O O O Hf O Hf Hf O O O O O O Hf Hf O Hf Hf O O O O O O Hf Hf O Hf Hf Hf O O Hf O Hf O O Hf O Hf O O Hf Hf O Hf O O O O O O Hf O O O O Hf O Hf O O Ga O O Ga B O B O O O O B O O B O B B O O", "tags": "01100001000110100010110101011010010101101011100000010111000111101101010122212111112121121221121211112112222111212221222222221211222111221122111111111111111111111111", "positions_angstrom": [[4.136, 7.156, 6.479], [7.175, 9.586, 11.614], [10.293, 6.557, 16.036], [8.192, 3.64, 8.797], [0.783, 10.255, 6.131], [3.46, 0.611, 9.163], [5.888, 6.121, 8.697], [4.508, 6.302, 11.867], [10.328, 5.417, 8.076], [1.398, 2.364, 6.624], [1.23, 7.497, 6.05], [6.702, 5.654, 13.959], [8.799, 9.838, 11.297], [1.045, 3.868, 6.2], [2.68, 2.902, 10.251], [9.166, 0.664, 8.996], [3.33, 0.616, 7.555], [4.938, 7.411, 9.094], [5.805, 6.428, 12.841], [4.761, 0.127, 7.016], [5.539, 1.282, 13.138], [6.843, 4.158, 13.392], [5.347, 4.935, 7.675], [3.516, 0.819, 11.636], [4.253, 4.158, 8.584], [6.866, 9.552, 13.196], [7.31, 9.97, 7.232], [0.984, 6.288, 10.22], [8.93, 8.285, 10.767], [4.71, 5.647, 6.36], [8.758, 3.685, 10.304], [0.608, 2.029, 8.005], [0.932, 1.259, 5.495], [1.098, 0.737, 10.282], [3.703, 7.352, 8.038], [4.326, 4.853, 11.179], [5.804, 9.42, 7.3], [5.219, 2.524, 10.616], [8.981, 2.835, 15.313], [8.168, 1.87, 6.85], [10.476, 1.527, 9.413], [9.794, 10.191, 6.727], [4.743, 9.157, 17.842], [6.124, 0.099, 10.919], [3.185, 6.508, 12.784], [0.265, 6.257, 5.606], [1.03, 7.616, 7.679], [5.348, 8.243, 6.232], [2.071, 10.156, 7.149], [5.714, 8.797, 8.804], [7.937, 3.423, 7.224], [10.103, 2.801, 10.314], [8.584, 0.428, 7.474], [2.623, 1.268, 10.376], [4.128, 3.649, 10.137], [10.372, 5.933, 11.369], [6.418, 3.913, 7.047], [10.377, 4.962, 6.513], [2.784, 7.264, 5.622], [4.501, 7.37, 10.648], [9.796, 7.432, 11.877], [7.826, 3.155, 11.508], [0.338, 10.422, 15.534], [0.256, 6.779, 8.844], [5.11, 1.211, 11.571], [7.31, 8.067, 10.939], [2.973, 2.084, 6.926], [9.564, 7.815, 9.35], [0.846, 8.879, 5.28], [9.123, 5.227, 10.636], [8.918, 4.305, 6.269], [5.596, 10.316, 13.917], [3.996, 0.301, 23.66], [10.616, 7.299, 22.196], [6.482, 2.05, 21.896], [8.423, 5.977, 16.617], [6.479, 5.549, 21.903], [4.881, 7.418, 19.815], [7.736, 1.905, 18.843], [2.989, 0.844, 18.456], [2.837, 3.756, 19.458], [10.642, 7.223, 20.106], [1.23, 9.047, 21.904], [5.551, 1.584, 17.883], [1.228, 5.55, 21.909], [10.285, 6.847, 14.093], [10.315, 0.342, 20.092], [2.703, 2.05, 23.288], [1.517, 10.264, 17.41], [9.244, 3.798, 23.665], [9.205, 2.055, 21.7], [9.254, 5.688, 18.338], [3.08, 0.049, 15.991], [3.958, 2.056, 21.704], [1.051, 4.464, 17.356], [10.615, 3.799, 22.193], [9.578, 2.05, 19.489], [9.939, 9.694, 17.739], [8.673, 9.961, 16.191], [4.11, 2.165, 19.543], [6.48, 9.048, 21.901], [5.978, 10.474, 15.471], [5.291, 3.847, 19.963], [3.956, 9.047, 21.707], [3.994, 3.799, 23.662], [9.202, 5.548, 21.708], [2.702, 5.548, 23.293], [3.708, 9.24, 19.61], [7.201, 10.335, 17.797], [6.547, 8.224, 18.194], [2.701, 9.048, 23.291], [9.78, 8.906, 19.611], [9.244, 0.302, 23.655], [9.243, 7.299, 23.666], [7.951, 9.048, 23.289], [1.916, 8.354, 16.668], [10.619, 0.3, 22.188], [6.803, 3.798, 23.714], [3.953, 5.548, 21.706], [7.952, 2.05, 23.285], [3.993, 7.298, 23.661], [5.368, 0.3, 22.19], [6.805, 0.301, 23.714], [1.553, 3.798, 23.72], [0.457, 5.4, 19.221], [7.95, 5.548, 23.291], [5.83, 5.594, 15.359], [2.164, 6.416, 16.637], [1.556, 0.3, 23.714], [1.553, 7.301, 23.724], [6.802, 7.3, 23.717], [10.776, 2.19, 17.832], [4.924, 0.286, 20.146], [7.791, 8.083, 16.614], [5.365, 3.799, 22.189], [9.205, 9.045, 21.706], [10.573, 3.093, 15.648], [1.783, 9.214, 19.132], [1.231, 2.051, 21.901], [5.365, 7.297, 22.19], [3.572, 7.204, 15.086], [4.013, 5.368, 19.453], [7.939, 8.293, 19.488], [10.448, 3.719, 20.109], [2.966, 9.04, 14.87], [10.695, 5.339, 12.785], [1.246, 8.676, 14.054], [4.732, 0.246, 16.814], [10.736, 9.409, 14.649], [4.174, 5.55, 17.18], [0.496, 3.263, 16.942], [8.47, 1.393, 15.829], [2.265, 6.305, 18.723], [4.255, 9.482, 13.671], [6.396, 6.184, 17.575], [7.838, 3.379, 12.873], [8.187, 6.28, 14.309], [9.473, 8.857, 14.499], [5.436, 5.764, 16.66], [8.235, 4.072, 16.057], [2.885, 6.514, 14.098], [6.851, 1.123, 18.176], [1.75, 5.943, 14.619], [8.797, 2.853, 13.678]]}, "run_times": ["melt and quench of 2 cells with the learned potential PET-MAD, 64 runs (164 atoms): 2,203 to 5,410 s each on 4 vCPUs (AMD EPYC, Intel Xeon).", "r²SCAN relaxation, 128 runs (164 atoms): 99 to 746 s each on 16 vCPUs (AMD EPYC, Intel Xeon).", "HSE06 single point, 4 runs (164 atoms): 382 to 985 s each on 16 vCPUs (AMD EPYC, Intel Xeon)."]}